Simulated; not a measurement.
{"formula": "CsNa4Au3F12", "space_group": "Im-3", "property": "Mössbauer parameters", "of": {"nucleus": "197Au"}, "method": {"name": "r²SCAN", "program": "dft", "known_error": "Those of linear gold(I) were 11 to 38% too small, and those of square-planar gold(III) up to 1.9 mm/s off, most of all where the measured one is near zero. These runs use the DFT code's usual PAW data, as the ground state did."}, "notes": ["The hyperfine field rests on the calculated magnetic order, leaves out its orbital and dipolar parts, which can be as large, and isn't given as a value. It has hardly been tested at this nucleus, and may be several times off.", "Spin–orbit coupling is left out, which can move the gradients at and beside Au. In our tests it moved some heavy elements' by next to nothing, and Bi's in Bi₂Se₃ by over half.", "The gradients are those of the magnetic state, whose order, uneven filling of the orbitals or slight distortion can give a site a gradient or an asymmetry that the structure's symmetry forbids.", "The line was fitted to shifts from −1.47 to +2.45 mm/s, so one outside that range may be further off.", "The remaining notes are on the crystal's structure and ground state.", "Without a U, r²SCAN can turn an insulating oxide or halide with moments into a metal.", "r²SCAN can give a metal moments that are too large, or that the real one lacks, and can choose the wrong order."], "caution": "The crystal's structure or ground state is in some doubt; see the notes after the results.", "values": {"sites": {"Au": {"isomer_shift_mm_per_s": null, "quadrupole_splitting_mm_per_s": -0.51, "Vzz_1e21_V_per_m2": -4.53, "asymmetry": 0.61, "Vzz_axis": "along ⟨100⟩", "contact_hyperfine_field_T": null}}}, "structure": {"cell": {"a": 8.411}, "sites": [["Cs", "2a", 0, 0, 0], ["Na", "8c", 0.25, 0.25, 0.25], ["Au", "6b", 0, 0.5, 0.5], ["F", "24g", 0, 0.1687, 0.3239]], "relaxed_in": "r²SCAN", "starting_structure": "a calculated one from the Alexandria database"}, "ground_state": {"method": "r²SCAN", "program": "dft", "energy_above_hull_meV_per_atom": 60, "magnetic_order": "ferromagnetic", "kind_of_order_is_decided_in_this_method": false}, "notes_on_the_results": {"notes": ["The parameters are for atoms at rest. Velocities are for the γ ray of 77.3 keV. The splitting has the sign of eQVzz, for the ground level's tabulated quadrupole moment Q of +547 mb (Stone, IAEA, INDC(NDS)-0833, 2021).", "At Au the isomer shift comes out as −3.02 mm/s.", "At Au the calculation gives a contact hyperfine field of −121.7 T, counted as positive along the crystal's net spin moment.", "By Löwdin's projections in the DFT code, Au's d orbitals hold 9.11 electrons, and dxy + dx²−y² − (dxz + dyz)/2 − dz² is −0.65, with z along the axis of Vzz. These counts move charge from anions to cations, so they compare only between sites with like neighbours, and to about 0.03 electron. A positive imbalance makes Vzz more positive, but uneven p orbitals, which aren't counted, often outweigh it.", "The isomer shift is against a source in Pt, from the density at the nucleus by a straight line that is fitted to the measured shifts of 12 sites. It misses those by nearly a fifth of their range, so the shift isn't given as a value.", "The remaining notes are on the crystal's structure and ground state.", "The magnetic order is undecided, since the lowest states are too close to rank with confidence.", "The ground state's Fermi level lies less than 0.1 eV above a gap of about 1.8 eV, with 2 electrons between them for every 20 atoms, and less than 0.1 eV below a gap of about 1.0 eV, with 1 hole between them for every 20 atoms."]}, "run_times": {"this_property": ["r²SCAN single point with electric field gradients (20 atoms, 9×9×9 k-mesh, spin-polarised): 78 s on 4 vCPUs (Intel Xeon).", "r²SCAN single point with electric field gradients on a coarser k-mesh as a check (20 atoms, 7×7×7 k-mesh, spin-polarised): 1.8 min on 4 vCPUs (Intel Xeon).", "r²SCAN single point (20 atoms, 8×8×8 k-mesh, spin-polarised): 31 s on 16 vCPUs (Intel Xeon).", "Together these used 21 vCPU-minutes."]}}